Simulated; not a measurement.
{"material": "amorphous Sb₃₄Ge₁₁Se₅₅", "family": "infrared chalcogenide glasses", "design": {"base": "Se", "second": "Sb", "second_percent": 34, "third": "Ge", "third_percent": 11, "fourth": null, "fourth_percent": 0}, "nominal_atomic_percent": {"Ge": 11.0, "Sb": 34.0, "Se": 55.0}, "method": "One cell of this glass, which learned potentials quenched from the melt and DFT then relaxed. One cell's values scatter about the glass's. The melts were cooled under a load, which was chosen to bring six trial glasses near their measured densities. So fast a quench leaves more disorder than a real glass has, and the composition may really crystallise or unmix. VASP then calculated the cells in r²SCAN+rVV10 at one k-point, without spin. A cell counts as relaxed if no force is over 0.15 eV/Å. A learned potential proposes how the ions follow a strain or a field, and directions in which it slides are pinned. That can leave one cell's modulus a fifth too high. The moduli are Voigt's averages, an upper bound. Neighbours are counted within 0.4 Å of the sum of their covalent radii but not across four-membered rings, and their means are over the atoms. The mean bond length averages each kind of bond's median. The formation energy is from the elements' crystals and molecules, whose runs had their own cutoff and k-meshes, with no correction. The electrons' responses are plain r²SCAN's. The spectrum is of independent electrons on a finer mesh, with the empty bands raised by HSE06's shift. Tauc's line is fitted where α is 100,000 to 400,000 per cm. The index is at 1550 nm, from that spectrum alone. The index leaves out the defects' absorption, below the Tauc gap or under 0.25 eV in r²SCAN. A nearly gapless cell's index can be a fifth from the others'.", "check_against_measurements": {"summary": "Against measurements on chalcogenide films and glasses, this method's mean error, and its root-mean-square error in a change, were: density 3% low and 4% (32 cases, and 1 with no value); Young's modulus 14% low and 20% (32 cases); index 7% high and 11% (18 cases); dielectric constant κ 4% high and 24% (8 cases, and 2 with no value); Tauc gap 22% low and 29% (27 cases). Over amorphous materials of all sorts, they were 1% high and 2% for 50 bond lengths, and 1% high and 13% for 53 coordination numbers. Between like materials the Tauc gap did no better than predicting no change. There were too few cases to judge dielectric constant κ. No formation energy or thermal conductivity was compared.", "properties": {"density": {"bar": "met", "least_change_taken_as_resolved": "10%"}, "Young's modulus": {"bar": "missed, with an error in a change of 20%, against a bar of 13% and 44% for predicting no change", "least_change_taken_as_resolved": "22%"}, "refractive index": {"bar": "missed, with an error in a change of 11%, against a bar of 3.5% and 22% for predicting no change", "least_change_taken_as_resolved": "13%"}, "mean bond length": {"bar": "missed, with an error in a change of 2.7% among films, against a bar of 2% and 22% for predicting no change", "least_change_taken_as_resolved": "4%"}, "mean coordination number": {"bar": "missed, with an error in a change of 13% (15% among films), against a bar of 10% and 69% for predicting no change", "least_change_taken_as_resolved": "17%"}}, "failed": {"Tauc gap, between like materials": "an error in a change of 29%, against a bar of 9% and 24% for predicting no change"}}, "atoms_in_the_cell": {"Ge": 11, "Sb": 34, "Se": 55}, "density_g_per_cm3": 5.105, "youngs_modulus_gpa": 22.277, "mean_coordination": 2.62, "mean_bond_length_angstrom": 2.598, "formation_energy_ev_per_atom": -0.161, "static_dielectric_constant": 22.571, "refractive_index": 3.365, "tauc_gap_ev": 1.206, "bulk_modulus_gpa": 15.992, "shear_modulus_gpa": 8.785, "electronic_dielectric_constant": 10.554, "hse06_gap_between_levels_at_gamma_ev": 1.375, "failures": [], "structure_from_the_learned_potential": {"cubic_cell_side_angstrom": 14.334, "positions_angstrom": {"Ge": [[1.555, 12.394, 9.762], [4.265, 3.138, 3.106], [13.887, 1.601, 7.248], [2.749, 12.198, 6.365], [10.613, 11.42, 1.216], [7.762, 13.4, 11.724], [6.387, 11.209, 5.894], [11.172, 7.369, 12.369], [5.398, 8.698, 9.282], [8.298, 8.666, 0.22], [14.031, 4.89, 11.799]], "Sb": [[7.899, 12.167, 7.912], [3.779, 0.264, 1.448], [13.203, 11.12, 2.172], [11.564, 11.573, 8.519], [2.355, 6.161, 1.718], [9.65, 1.318, 4.484], [13.859, 8.885, 0.48], [10.224, 5.218, 3.815], [13.204, 7.56, 4.546], [12.993, 9.419, 9.869], [0.013, 1.976, 3.931], [9.731, 9.839, 4.62], [5.827, 6.951, 7.28], [4.927, 9.727, 13.501], [2.542, 3.718, 6.354], [7.815, 5.323, 10.059], [1.102, 12.784, 13.708], [10.848, 3.959, 7.853], [3.683, 10.076, 3.366], [11.472, 1.239, 8.431], [7.062, 12.142, 2.274], [12.327, 6.871, 1.893], [9.256, 2.994, 12.792], [14.093, 5.97, 8.314], [5.233, 1.568, 11.506], [7.1, 4.514, 1.577], [3.268, 6.971, 11.333], [0.738, 2.576, 0.394], [12.114, 0.113, 1.072], [3.756, 0.204, 7.379], [13.101, 0.846, 11.654], [8.63, 9.777, 10.911], [6.627, 0.488, 1.106], [5.075, 4.944, 9.216]], "Se": [[3.913, 11.357, 1.099], [1.695, 11.113, 11.749], [9.402, 0.437, 13.027], [4.311, 10.376, 6.716], [12.462, 2.393, 14.099], [8.956, 3.068, 9.404], [8.983, 6.823, 13.207], [9.496, 10.125, 7.576], [3.184, 1.228, 3.971], [1.33, 0.88, 12.561], [7.974, 6.303, 3.261], [12.867, 12.802, 13.276], [5.113, 3.497, 7.017], [7.134, 9.316, 4.673], [13.896, 13.662, 9.613], [1.645, 4.392, 12.985], [1.028, 11.272, 7.73], [13.526, 3.245, 10.185], [9.998, 9.044, 1.942], [6.084, 8.115, 0.9], [3.725, 13.363, 9.674], [3.849, 2.902, 0.765], [8.323, 6.646, 7.842], [6.44, 10.957, 9.826], [9.155, 3.586, 5.806], [10.142, 11.952, 10.706], [5.915, 13.039, 4.425], [2.02, 11.921, 4.092], [6.923, 0.536, 9.89], [10.415, 14.196, 6.445], [9.545, 12.42, 3.343], [11.766, 2.129, 3.216], [12.878, 10.142, 4.591], [11.108, 7.557, 10.0], [8.077, 10.717, 13.309], [5.442, 13.806, 13.186], [10.739, 7.125, 5.544], [6.564, 2.743, 3.47], [0.028, 5.039, 2.234], [0.395, 6.91, 10.788], [11.879, 9.478, 13.121], [2.231, 6.0, 7.52], [9.355, 3.386, 1.135], [1.832, 1.884, 8.293], [6.681, 3.434, 12.619], [6.009, 7.68, 11.391], [12.188, 5.399, 13.221], [13.747, 8.426, 7.561], [2.745, 8.306, 13.532], [3.688, 5.308, 3.884], [1.63, 8.36, 2.945], [0.216, 0.014, 1.949], [13.669, 3.717, 6.063], [3.047, 8.86, 9.57], [14.258, 14.31, 5.54]]}}, "structure_relaxed_by_dft": {"cubic_cell_side_angstrom": 14.454, "positions_angstrom": {"Ge": [[1.594, 12.693, 9.738], [4.311, 3.299, 3.064], [14.143, 1.831, 7.323], [3.114, 11.939, 6.448], [10.762, 11.319, 1.201], [7.925, 13.577, 11.971], [6.439, 10.98, 5.948], [11.045, 7.514, 12.534], [5.424, 8.738, 9.16], [8.176, 8.64, 0.666], [13.974, 5.058, 11.897]], "Sb": [[7.102, 12.528, 8.016], [3.844, 0.297, 1.632], [13.403, 11.141, 2.083], [11.351, 11.536, 8.516], [2.908, 6.594, 1.335], [9.862, 1.256, 4.513], [13.886, 8.865, 0.411], [10.375, 5.226, 3.792], [13.404, 7.584, 4.555], [12.882, 9.5, 9.957], [0.175, 1.876, 3.904], [9.996, 9.878, 4.897], [5.631, 6.322, 7.187], [4.831, 9.548, 13.756], [2.267, 3.884, 6.363], [7.848, 5.351, 10.108], [1.233, 13.032, 13.641], [10.857, 4.069, 7.88], [3.777, 10.126, 3.229], [11.709, 1.371, 8.395], [7.363, 12.214, 2.321], [12.386, 6.902, 1.935], [9.463, 3.076, 12.981], [14.239, 6.119, 8.385], [5.363, 1.668, 11.807], [7.241, 4.546, 1.583], [3.334, 7.021, 11.325], [0.601, 3.125, 0.628], [12.324, 0.209, 1.154], [4.588, 14.019, 7.404], [13.312, 0.845, 11.758], [8.434, 9.977, 11.116], [6.708, 0.49, 1.261], [5.089, 4.665, 9.492]], "Se": [[3.937, 11.425, 0.987], [1.668, 11.322, 11.676], [9.603, 0.509, 13.219], [4.355, 9.875, 6.474], [12.632, 2.438, 14.207], [9.064, 3.094, 9.475], [8.942, 6.939, 13.452], [9.5, 10.02, 7.587], [3.282, 1.382, 4.06], [1.378, 0.943, 12.517], [8.152, 6.363, 3.196], [13.078, 12.95, 13.475], [5.27, 3.644, 7.095], [7.432, 9.195, 4.764], [13.997, 13.868, 9.566], [1.492, 4.465, 13.018], [1.207, 11.433, 7.754], [13.234, 3.387, 10.433], [10.265, 9.046, 2.06], [5.343, 7.774, 1.174], [3.723, 13.724, 9.829], [3.901, 2.836, 0.75], [8.156, 6.466, 7.741], [6.187, 11.136, 10.053], [9.254, 3.551, 5.794], [10.035, 12.065, 10.743], [6.059, 12.884, 4.466], [2.275, 12.049, 4.205], [7.035, 0.652, 10.17], [10.645, 14.352, 6.542], [9.764, 12.548, 3.374], [11.991, 2.171, 3.318], [13.277, 10.174, 4.534], [10.966, 7.694, 10.152], [7.973, 10.724, 13.566], [5.55, 14.006, 13.454], [10.939, 7.138, 5.567], [6.609, 2.845, 3.508], [0.044, 5.173, 2.221], [0.305, 7.029, 10.833], [11.882, 9.61, 13.239], [2.205, 6.254, 7.435], [9.493, 3.347, 1.214], [1.776, 2.327, 8.402], [6.883, 3.578, 12.766], [5.945, 7.668, 11.433], [12.187, 5.597, 13.377], [13.638, 8.545, 7.642], [2.459, 8.407, 13.413], [3.857, 5.495, 3.701], [1.745, 8.474, 2.742], [0.288, 14.399, 2.027], [13.937, 3.893, 5.992], [3.007, 8.866, 9.575], [0.127, 0.079, 5.731]]}}, "run_times": ["melt and quench on a learned NEP in LAMMPS, and an anneal on PET-MAD-S 1.6, 6 runs (100 atoms): 1,097 to 1,552 s each on 4 vCPUs (AMD EPYC).", "r²SCAN+rVV10 relaxation in VASP, 6 runs (100 atoms): 1,057 to 2,358 s each on 16 vCPUs (AMD EPYC).", "r²SCAN response to a field in VASP, 4 runs (100 atoms): 2,224 to 4,749 s each on 16 vCPUs (AMD EPYC).", "r²SCAN+rVV10 force constants in VASP, 4 runs (100 atoms): 661 to 896 s each on 16 vCPUs (AMD EPYC, Intel Xeon).", "r²SCAN+rVV10 elastic constants in VASP, 6 runs (100 atoms): 673 to 1,803 s each on 16 vCPUs (AMD EPYC, Intel Xeon).", "HSE06 levels in VASP, 4 runs (100 atoms): 174 to 258 s each on 16 vCPUs (AMD EPYC, Intel Xeon).", "r²SCAN optical spectrum in VASP, 4 runs (100 atoms): 590 to 813 s each on 16 vCPUs (AMD EPYC)."]}